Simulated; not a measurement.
{"formula": "Ir2TiAl", "space_group": "I4/mmm", "property": "electric field gradients and quadrupole couplings", "method": {"name": "r²SCAN", "program": "dft", "known_error": "These runs use's own PAW data, which differ from the ground state's."}, "notes": ["The gradients are for atoms at rest. Vzz is the tensor's principal value of largest size. A coupling is the size of eQVzz/h, for the isotope's tabulated quadrupole moment Q (Stone, IAEA, INDC(NDS)-0833, 2021).", "Spin–orbit coupling is left out, which can move the gradients at and beside Ir. In our tests it moved some heavy elements' by next to nothing, and Bi's in Bi₂Se₃ by over half."], "caution": "Some of these results are doubtful; see the notes after them.", "structure": {"cell": {"a": 4.109, "c": 6.745}, "sites": [["Ir", "4d", 0, 0.5, 0.25], ["Ti", "2a", 0, 0, 0], ["Al", "2b", 0, 0, 0.5]], "relaxed_in": "r²SCAN", "starting_structure": "a calculated one from the Open Quantum Materials Database"}, "values": {"sites": {"Ir": {"Vzz_1e21_V_per_m2": 12.5, "asymmetry": 0.0, "Vzz_axis": "along c", "isotope": "191Ir", "quadrupole_coupling_size_MHz": 247, "highest_NQR_line_MHz": 123}, "Ti": {"Vzz_1e21_V_per_m2": -0.3, "asymmetry": 0.0, "isotope": "49Ti", "quadrupole_coupling_size_MHz": 1.78, "highest_NQR_line_MHz": 0.381}, "Al": {"Vzz_1e21_V_per_m2": 0.25, "asymmetry": 0.0, "isotope": "27Al", "quadrupole_coupling_size_MHz": 0.895, "highest_NQR_line_MHz": 0.269}}}, "ground_state": {"method": "r²SCAN", "program": "dft", "energy_above_hull_meV_per_atom": 0, "magnetic_order": "none"}, "notes_on_the_results": {"notes": ["By Löwdin's projections in the DFT code, Ir's d orbitals hold 8.08 electrons, and dxy + dx²−y² − (dxz + dyz)/2 − dz² is −0.11, with z along the axis of Vzz. These counts move charge from anions to cations, so they compare only between sites with like neighbours, and to about 0.03 electron. A positive imbalance makes Vzz more positive, but uneven p orbitals, which aren't counted, often outweigh it.", "The gradient at Ir is less sure than the known error says.", "At Ti and Al, a coarser mesh of k-points may change the gradient by up to a quarter, or by 0.04 × 10²¹ V/m² where it is small."]}, "run_times": {"this_property": ["r²SCAN single point with electric field gradients (4 atoms, 18,000 k-points): 35 s on 4 vCPUs (Intel Xeon).", "r²SCAN single point with electric field gradients on a coarser k-mesh as a check (4 atoms, 6,912 k-points): 30 s on 4 vCPUs (Intel Xeon).", "r²SCAN single point (4 atoms, 3,888 k-points): 15 s on 4 vCPUs (AMD EPYC).", "Together these used 5.3 vCPU-minutes."]}}